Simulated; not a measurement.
{"formula": "TiMnIrAl", "space_group": "I-4m2", "property": "relaxed structure and formation energy", "method": {"name": "r²SCAN", "program": "dft", "known_error": "On alloys and other crystals with few anions or none in our tests, it missed measured formation enthalpies by 0.05 eV per atom and volumes by 1.5% on average. Its competing phases and elements may have used one too. Put on one zero, their energies agreed within 0.13 meV per atom in nine of ten, but about one magnetic run in fifty ended in another state."}, "notes": ["A learned potential took the relaxation's first steps, and DFT finished it. No distortion of lower symmetry was looked for, except any that an order of spins or orbitals brings, so the crystal may be unstable against one.", "The values with spin–orbit coupling rest on a further run, with no atom moved and the spins started along c. All the others leave it out.", "The hull is built from a list of measured and predicted phases of these elements, in the same method. Most of those were relaxed by a learned potential and then loosely by DFT, which in a few left the potential's cell as it was.", "In our tests the cohesive energies of 22 transition metals missed by 0.4 eV per atom on average, and a compound carries its elements' errors in proportion.", "Its gap is called direct or indirect in the zone of the magnetic cell, which is 4 times as large as the crystal's primitive cell and folds its bands.", "r²SCAN can choose the wrong magnetic order, or give one to a crystal that really has none."], "caution": "Some of these results are doubtful; see the notes after them.", "structure": {"cell": {"a": 4.419, "c": 5.902}, "sites": [["Ti", "2a", 0, 0, 0], ["Mn", "2c", 0, 0.5, 0.25], ["Ir", "2d", 0, 0.5, 0.75], ["Al", "2b", 0, 0, 0.5]], "relaxed_in": "r²SCAN", "before_relaxation": {"source": "a calculated one from the Open Quantum Materials Database", "space_group": "F-43m", "cell": {"a": 6.015}, "sites": [["Ti", "4a", 0, 0, 0], ["Mn", "4c", 0.25, 0.25, 0.25], ["Ir", "4d", 0.75, 0.75, 0.75], ["Al", "4b", 0.5, 0.5, 0.5]]}}, "values": {"formation_energy_eV_per_atom": -0.745, "energy_above_hull_meV_per_atom": 0, "cohesive_energy_eV_per_atom": 5.4, "band_gap_eV": 0.09, "gap_is_direct": false, "least_direct_gap_eV": 0.11, "density_g_per_cm3": 9.28, "volume_Å3_per_atom": 14.4, "magnetic_order": "antiferromagnetic", "kind_of_order_is_decided_in_this_method": true, "net_moment_μB_per_formula_unit": 0.0, "formation_energy_with_spin_orbit_eV_per_atom": -0.741, "band_gap_with_spin_orbit_eV": 0.07, "dimensions_of_bonding": 3, "is_polar": false, "nearest_neighbours_Å": {"Mn–Al": 2.66, "Ti–Ir": 2.66, "Ti–Mn": 2.66}, "neighbours": {"Ti": "4 Mn at 2.66 Å, 4 Ir at 2.66 Å and 6 Al (2 at 2.95 and 4 at 3.12 Å)", "Mn": "4 Ti at 2.66 Å, 4 Al at 2.66 Å and 6 Ir (2 at 2.95 and 4 at 3.12 Å)", "Ir": "4 Ti at 2.66 Å, 4 Al at 2.66 Å and 6 Mn (2 at 2.95 and 4 at 3.12 Å)", "Al": "4 Mn at 2.66 Å, 4 Ir at 2.66 Å and 6 Ti (2 at 2.95 and 4 at 3.12 Å)"}, "lowest_mixture_of_other_formulas": [{"formula": "Ti13Ir8Al9", "space_group": "R3m", "share_of_atoms": 0.577, "formation_energy_eV_per_atom": -0.921, "structure_is_by_analogy": true}, {"formula": "Mn3Ir", "space_group": "Pm-3m", "share_of_atoms": 0.231, "formation_energy_eV_per_atom": -0.363, "structure_is_by_analogy": true}, {"formula": "MnIr2Al4", "space_group": "R-3m", "share_of_atoms": 0.135, "formation_energy_eV_per_atom": -0.848, "structure_is_from": "Alexandria"}, {"formula": "Mn", "share_of_atoms": 0.058}], "energy_above_that_mixture_meV_per_atom": -16}, "notes_on_the_results": {"notes": ["The crystal's relaxation began in space group F-43m with 4 atoms in the primitive cell, and didn't keep that symmetry.", "The formation energy is relative to ω-Ti (lower in r²SCAN than its usual form), antiferromagnetic δ-Mn (lower in r²SCAN than its usual form), fcc Ir and fcc Al.", "No other structure of this formula was found to lie lower.", "Spin–orbit coupling changes the gap little, and narrows the direct gaps little on average, so the bands are taken not to be inverted by it.", "Calculated moments can open a gap as narrow as this crystal's in one that is really a metal, as r²SCAN's do in TaSe₂, though a real gap may also be wider."]}, "run_times": {"relaxation_and_ground_state": ["The learned potential PET-OMat, first guess at the structure, which DFT may not use (4 atoms): 8 s on 4 vCPUs (AMD EPYC).", "r²SCAN single point, 2 runs (4 atoms, spin-polarised): 7 s (6×6×6 k-mesh) and 8 s (9×9×9 k-mesh, light settings) on 4 vCPUs (AMD EPYC).", "r²SCAN relaxation (4 atoms, 9×9×9 k-mesh, spin-polarised, 7 steps): 13 s on 4 vCPUs (AMD EPYC).", "r²SCAN relaxation, 3 runs (spin-polarised, 6 steps): from 16 s (4 atoms, 15×15×15 k-mesh) to 25 s (16 atoms, 200 k-points) on 16 vCPUs (AMD EPYC), summing to 60 s.", "r²SCAN single point, 4 runs (spin-polarised, light settings): from 5 s (4 atoms, 9×9×9 k-mesh) to 24 s (8 atoms, 512 k-points) on 4 vCPUs (AMD EPYC), summing to 58 s.", "r²SCAN single point, 4 runs (spin-polarised): from 10 s (16 atoms, 256 k-points, light settings) to 54 s (16 atoms, 1,024 k-points) on 16 vCPUs (AMD EPYC), summing to 1.8 min.", "r²SCAN single point with band energies, 4 runs (16 atoms, 1,024 k-points, spin-polarised): from 38 s (bands at 28 k-points) to 72 s (bands at 72 k-points) on 16 vCPUs (AMD EPYC), summing to 3.6 min.", "r²SCAN single point with band energies (16 atoms, 75 k-points, bands at 12 k-points, spin-polarised): 26 s on 4 vCPUs (AMD EPYC).", "r²SCAN+SOC single point with band energies, 2 runs (16 atoms, 75 k-points): 50 s (bands at 12 k-points) and 4.6 min (with a search for the band edges over many further k-points) on 16 vCPUs (AMD EPYC).", "Together these used 3.3 vCPU-hours."]}}